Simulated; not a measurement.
{"formula": "CrNi5Sb", "space_group": "P4/mmm", "property": "optical response and colour of a metal", "method": {"name": "r²SCAN", "program": "dft", "known_error": "In our tests on 21 metals, its reflectance near 633 nm missed the measured one by 4 percentage points in the median, but by 19 to 28 in copper, TiN and AuAl₂, and in an earlier test by 38 in VN."}, "notes": ["The spectrum is that of independent particles, without local fields or spin–orbit coupling. The free electrons' damping isn't calculated, but taken as 0.1 eV. The transitions between bands are smeared by 0.1 eV, and their lifetimes, which would smooth peaks and dips, are left out.", "A reflectance is a flat surface's at normal incidence, and the colour is that of its mirror reflection in daylight. They and ε are means over polarisations. The film is free-standing and has that mean ε, and the sunlight is AM1.5G. The sphere is far smaller than the wavelength, and a value for a range is a mean over photon energy.", "These are the figures of the magnetic order that is given, and can change much with that order. The plasma energy and colour can be far off if the moments are false.", "The lowest plasmon is taken as the first energy at which ε₁ rises through zero with an ε₂ under 2, or under 5 if that zero is sharp. The strongest peak of energy loss can lie far higher. Over 8 eV ε₁ often grazes zero, so the plasmon can be many eV wide, and another zero could have counted. Its energy hasn't been tested against measurement.", "The remaining notes are on the crystal's structure and ground state.", "r²SCAN puts the magnetic metals Cr, Fe and Co too low in energy beside many of their compounds, so one that has been made can seem unstable, most of all where that element is among its competing phases.", "r²SCAN can give a metal moments that are too large, or that the real one lacks, and can choose the wrong order."], "structure": {"cell": {"a": 3.538, "c": 7.213}, "sites": [["Cr", "1a", 0, 0, 0], ["Ni", "1c", 0.5, 0.5, 0], ["Ni", "4i", 0, 0.5, 0.2431], ["Sb", "1d", 0.5, 0.5, 0.5]], "relaxed_in": "r²SCAN", "starting_structure": "a guess, made by putting other elements into a known structure and scaling its cell"}, "values": {"unscreened_plasma_energy_of_free_electrons_eV": 3.22, "least_unscreened_plasma_energy_over_polarisations_eV": 2.94, "polarisation_of_plasmon_and_onset": "across c", "lowest_plasmon_eV": 13.52, "interband_onset_eV": null, "reflectance_percent": {"450 nm": 60, "550 nm": 65, "633 nm": 68, "650 nm": 68}, "permittivity_at_633_nm": {"ε1": -13, "ε2": 29}, "interband_ε2": {"0.5 eV": 85, "0.75 eV": 76, "1 eV": 55, "1.25 eV": 51, "1.5 eV": 46, "2 eV": 27, "3 eV": 15, "5 eV": 7.7}, "plasmonic_quality_−ε1/ε2_at_633_nm": 0.45, "colour_CIELAB": {"L*": 85, "a*": 0, "b*": 4, "C*": 4}, "sunlight_absorbed_by_an_opaque_piece_percent": 33, "daylight_through_a_10_nm_film_percent": 18, "width_of_hyperbolic_range_eV": 0.0, "absorption_of_a_small_sphere_in_water_um2_per_um3": {"400 to 700 nm": 13, "700 to 1350 nm": 3.1}, "mean_interband_ε2_from_800_to_2500_nm": 60}, "ground_state": {"method": "r²SCAN", "program": "dft", "energy_above_hull_meV_per_atom": 89, "magnetic_order": "ferromagnetic"}, "notes_on_the_results": {"notes": ["The free electrons' plasma energy is 3.22 eV (3.4 across c and 2.9 along c). The plasmon is given for light polarised across c, where the crystal conducts best. That polarisation's ε₁ first rises through zero at 0.59 eV, but with an ε₂ of 66 that is too damped to count as a plasmon. The lowest zero that is sharp, or has little loss, is the plasmon at 13.52 eV.", "For light polarised across c, the ε₂ of the transitions between bands is already over 1 at 0.3 eV, the lowest energy that is looked at, so no onset is given. A clear window, in which it stays under 1 just above the plasmon, is looked for only where the plasmon lies under 5 eV.", "At 633 nm, by axis, ε is −8.3 + 27i across c and −23 + 34i along c. Depending on the polarisation, it reflects 64% across c and 75% along c, a contrast of 10 points by the unrounded values.", "The absorption of a small sphere of it in water has no strong, clear peak between 0.5 and 5 eV, but rises to 68 μm² per μm³ by 5 eV. The sphere's plasmon needs ε₁ near −3.5 and a small ε₂.", "From 0.93 eV to 1.38 eV, ε₁ is negative for one polarisation and positive for another, and that is the widest of several such stretches. But to count as hyperbolic it has to be larger in size than ε₂ in both, and no such range is 0.05 eV wide. Within that stretch it comes nearest at 1.08 eV, where ε is −3.8 + 51i across c and 18 + 62i along c."]}, "run_times": {"this_property": ["r²SCAN single point with independent-particle optics (7 atoms, 980 k-points, 245-point k-mesh for the optics, 122 bands, k·p interpolation between the k-points, spin-polarised): 86 s on 4 vCPUs (AMD EPYC)."]}}